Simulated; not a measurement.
{"formula": "Cu5Au5In2", "space_group": "C2/m", "property": "Mössbauer parameters", "of": {"nucleus": "197Au"}, "method": {"name": "r²SCAN", "program": "dft", "known_error": "Those of linear gold(I) were 11 to 38% too small, and those of square-planar gold(III) up to 1.9 mm/s off, most of all where the measured one is near zero."}, "notes": ["Spin–orbit coupling is left out, which can move the gradients at and beside Au and In. In our tests it moved some heavy elements' by next to nothing, and Bi's in Bi₂Se₃ by over half."], "values": {"sites": {"Au1": {"isomer_shift_mm_per_s": null, "quadrupole_splitting_mm_per_s": 1.55, "Vzz_1e21_V_per_m2": 13.5, "asymmetry": 0.72, "Vzz_axis": "along b"}, "Au2": {"isomer_shift_mm_per_s": null, "quadrupole_splitting_mm_per_s": 0.66, "Vzz_1e21_V_per_m2": 5.85, "asymmetry": 0.63, "Vzz_axis": "along b"}, "Au3": {"isomer_shift_mm_per_s": null, "quadrupole_splitting_mm_per_s": 0.97, "Vzz_1e21_V_per_m2": 8.6, "asymmetry": 0.65, "Vzz_axis": "along b"}}}, "structure": {"cell": {"a": 12.577, "b": 3.612, "c": 9.418, "beta": 118.02}, "sites": [["Cu", "2a", 0, 0, 0], ["Cu", "4i", 0.1773, 0, 0.5054], ["Cu", "4i", 0.2506, 0, 0.2807], ["Au", "2d", 0, 0.5, 0.5], ["Au", "4i", 0.3364, 0, 0.974], ["Au", "4i", 0.4112, 0, 0.7371], ["In", "4i", 0.0936, 0, 0.7591]], "relaxed_in": "r²SCAN", "starting_structure": "a calculated one from the Alexandria database"}, "ground_state": {"method": "r²SCAN", "program": "dft", "energy_above_hull_meV_per_atom": 53, "magnetic_order": "none"}, "notes_on_the_results": {"notes": ["The parameters are for atoms at rest. Velocities are for the γ ray of 77.3 keV. The splitting has the sign of eQVzz, for the ground level's tabulated quadrupole moment Q of +547 mb (Stone, IAEA, INDC(NDS)-0833, 2021). A site's number counts its element's sites in the structure's order.", "At Au1 the isomer shift comes out as +1.94 mm/s.", "At Au2 the isomer shift comes out as +1.70 mm/s.", "At Au3 the isomer shift comes out as +1.57 mm/s.", "By Löwdin's projections in the DFT code, Au1's d orbitals hold 9.69 electrons, and dxy + dx²−y² − (dxz + dyz)/2 − dz² is 0.00, with z along the axis of Vzz; Au2's d orbitals hold 9.72 electrons, and dxy + dx²−y² − (dxz + dyz)/2 − dz² is −0.02, with z along the axis of Vzz; Au3's d orbitals hold 9.72 electrons, and dxy + dx²−y² − (dxz + dyz)/2 − dz² is 0.00, with z along the axis of Vzz. These counts move charge from anions to cations, so they compare only between sites with like neighbours, and to about 0.03 electron. A positive imbalance makes Vzz more positive, but uneven p orbitals, which aren't counted, often outweigh it.", "The isomer shift is against a source in Pt, from the density at the nucleus by a straight line that is fitted to the measured shifts of 12 sites. It misses those by nearly a fifth of their range, so the shift isn't given as a value."]}, "run_times": {"this_property": ["r²SCAN single point with electric field gradients (12 atoms, 1,080 k-points): 84 s on 16 vCPUs (Intel Xeon).", "r²SCAN single point with electric field gradients on a coarser k-mesh as a check (12 atoms, 480 k-points): 76 s on 4 vCPUs (Intel Xeon).", "r²SCAN single point (12 atoms, 480 k-points): 38 s on 16 vCPUs (Intel Xeon).", "Together these used 38 vCPU-minutes."]}}